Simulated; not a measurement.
{"formula": "Zr7Ni3", "space_group": "P6_3mc", "property": "relaxed structure and formation energy", "method": {"name": "r²SCAN", "program": "dft", "known_error": "On alloys and other crystals with few anions or none in our tests, it missed measured formation enthalpies by 0.05 eV per atom and volumes by 1.5% on average. Its competing phases and elements may have used any of our builds. Put on one zero, their energies agreed within 0.13 meV per atom in nine of ten, but about one magnetic run in fifty ended in another state."}, "notes": ["A learned potential took the relaxation's first steps, and DFT finished it. No distortion of lower symmetry was looked for, except any that an order of spins or orbitals brings, so the crystal may be unstable against one.", "The hull is built from a list of measured and predicted phases of these elements, in the same method. Most of those were relaxed by a learned potential and then loosely by DFT, which in a few left the potential's cell as it was.", "In our tests the cohesive energies of 22 transition metals missed by 0.4 eV per atom on average, and a compound carries its elements' errors in proportion.", "The states at the Fermi level are averaged over about 0.1 eV.", "A label such as Zr1 counts that element's sites, in the structure's order.", "The formation energy is relative to ω-Zr (lower in r²SCAN than its usual form) and ferromagnetic fcc Ni.", "Our list of phases has no other structure of this formula, so none was compared."], "structure": {"cell": {"a": 8.946, "c": 5.649}, "sites": [["Zr", "2b", "1/3", "2/3", 0], ["Zr", "6c", 0.1313, 0.8687, 0.1664], ["Zr", "6c", 0.4577, 0.5423, 0.4728], ["Ni", "6c", 0.1878, 0.8122, 0.7348]], "relaxed_in": "r²SCAN", "before_relaxation": {"source": "a calculated one from the Alexandria database", "space_group": "P6_3mc", "cell": {"a": 8.98, "c": 5.659}, "sites": [["Zr", "2b", "1/3", "2/3", 0], ["Zr", "6c", 0.1302, 0.8698, 0.1607], ["Zr", "6c", 0.4575, 0.5425, 0.458], ["Ni", "6c", 0.1885, 0.8115, 0.727]]}}, "values": {"formation_energy_eV_per_atom": -0.262, "energy_above_hull_meV_per_atom": 12, "cohesive_energy_eV_per_atom": 5.64, "band_gap_eV": 0.0, "states_at_fermi_level_per_eV_per_atom": 1.06, "unenhanced_sommerfeld_coefficient_mJ_per_K2_per_mol_of_atoms": 2.51, "density_g_per_cm3": 6.91, "volume_Å3_per_atom": 19.57, "magnetic_order": "none", "dimensions_of_bonding": 3, "is_polar": true, "nearest_neighbours_Å": {"Zr–Ni": 2.58}, "neighbours": {"Zr1": "3 Ni at 2.71 Å and 12 Zr at 3.24 to 3.55 Å", "Zr2": "4 Ni (1 at 2.59, 2 at 2.61 and 1 at 3.33 Å) and 11 Zr at 3.24 to 3.52 Å", "Zr3": "4 Ni (2 at 2.58 and 2 at 3.17 Å, the nearest two 99° apart) and 11 Zr at 3.11 to 3.55 Å", "Ni": "9 Zr (6 at 2.58 to 2.71 and 3 at 3.17 to 3.33 Å)"}, "shortest_distances_of_other_pairs_Å": {"Ni–Ni": 3.91}, "lowest_mixture_of_other_formulas": [{"formula": "Zr2Ni", "space_group": "I4/mcm", "share_of_atoms": 0.9, "formation_energy_eV_per_atom": -0.305, "structure_is_from": "the Materials Project"}, {"formula": "Zr", "share_of_atoms": 0.1}], "energy_above_that_mixture_meV_per_atom": 12}, "notes_on_the_results": {"notes": ["The relaxed crystal is itself among the listed phases, one from Alexandria.", "No lower state came from starting with parallel or opposed spins."]}, "run_times": {"relaxation_and_ground_state": ["The learned potential PET-OMat, first guess at the structure, which DFT may not use (20 atoms): 8 s on 4 vCPUs (Intel Xeon).", "r²SCAN single point, 14 runs (20 atoms): from 42 s (112 k-points, light settings) to 2.0 min (112 k-points, spin-polarised, light settings) on 4 vCPUs, summing to 16 min.", "r²SCAN single point, 7 runs (20 atoms): from 16 s to 74 s (both of those: 112 k-points, spin-polarised, light settings) on 16 vCPUs, summing to 4.2 min.", "r²SCAN relaxation (20 atoms, 175 k-points, 6 steps): 28 s on 16 vCPUs (AMD EPYC).", "r²SCAN single point with band energies (20 atoms, 175 k-points, bands at 78 k-points): 25 s on 16 vCPUs (AMD EPYC).", "Together these used 2.4 vCPU-hours."]}}